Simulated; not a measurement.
{"formula": "TaMoCo4", "space_group": "F-43m", "property": "electric field gradients and quadrupole couplings", "method": {"name": "r²SCAN", "program": "dft", "known_error": "In our tests on 74 crystals, none a known magnet or with a U, 83 quadrupole couplings lay typically 10% from the measured ones, but small ones can be far off, and in four salts with nearly degenerate d orbitals Fe's Mössbauer splittings were mostly 1.6 to 3 times too large."}, "notes": ["The gradients are for atoms at rest. Vzz is the tensor's principal value of largest size. A coupling is the size of eQVzz/h, for the isotope's tabulated quadrupole moment Q (Stone, IAEA, INDC(NDS)-0833, 2021).", "Spin–orbit coupling is left out, which can move the gradients at and beside Ta. In our tests it moved some heavy elements' by next to nothing, and Bi's in Bi₂Se₃ by over half.", "The gradients are those of the magnetic state, whose order, uneven filling of the orbitals or slight distortion can give a site a gradient or an asymmetry that the structure's symmetry forbids. Where it makes a site's atoms differ, the largest is given. An NQR line leaves out the hyperfine field of that order, which would split it.", "The remaining notes are on the crystal's structure and ground state.", "r²SCAN puts the magnetic metals Cr, Fe and Co too low in energy beside many of their compounds, so one that has been made can seem unstable, most of all where that element is among its competing phases.", "r²SCAN can give a metal moments that are too large, or that the real one lacks, and can choose the wrong order."], "values": {"sites": {"Ta": {"Vzz_1e21_V_per_m2": 0.0}, "Mo": {"Vzz_1e21_V_per_m2": 0.0}, "Co": {"Vzz_1e21_V_per_m2": -4.19, "asymmetry": 0.0, "Vzz_axis": "along ⟨111⟩", "isotope": "59Co", "quadrupole_coupling_size_MHz": 42.6, "highest_NQR_line_MHz": 9.13}}}, "structure": {"cell": {"a": 6.717}, "sites": [["Ta", "4a", 0, 0, 0], ["Mo", "4c", 0.25, 0.25, 0.25], ["Co", "16e", 0.6252, 0.6252, 0.6252]], "relaxed_in": "r²SCAN", "starting_structure": "a calculated one from the Alexandria database"}, "ground_state": {"method": "r²SCAN", "program": "dft", "energy_above_hull_meV_per_atom": 47, "magnetic_order": "ferromagnetic"}, "notes_on_the_results": {"notes": ["Among the atoms of Co, Vzz lies along 4 different directions.", "By Löwdin's projections, Co's d orbitals hold 7.72 electrons, and dxy + dx²−y² − (dxz + dyz)/2 − dz² is −0.06, with z along the axis of Vzz. These counts move charge from anions to cations, so they compare only between sites with like neighbours, and to about 0.03 electron. A positive imbalance makes Vzz more positive, but uneven p orbitals, which aren't counted, often outweigh it."]}, "run_times": {"this_property": ["r²SCAN single point with electric field gradients, 2 runs (6 atoms, spin-polarised): 2.8 min (14×14×14 k-mesh) and 4.3 min (17×17×17 k-mesh) on 4 vCPUs (Intel Xeon).", "r²SCAN single point (6 atoms, 11×11×11 k-mesh, spin-polarised): 74 s on 4 vCPUs (Intel Xeon).", "Together these used 33 vCPU-minutes."]}}